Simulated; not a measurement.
{"formula": "Ti2O", "space_group": "P-3m1", "property": "lattice thermal conductivity", "of": {"temperature_K": 300}, "method": {"name": "the phonons' Boltzmann equation with three-phonon, four-phonon and isotope scattering but none by electrons, and wave-like tunnelling between branches, on forces from r²SCAN", "program": "The DFT code, phono3py 4.13 and FourPhonon 1.3, with our own scripts for the force constants", "known_error": "In our test on six metals, against the lattice's part in published calculations that have the electrons' scattering, three came within 15% and three were about 2 to 4 times too high, and four carbides and nitrides that we checked for their high values were 4 to 9 times too high."}, "notes": ["The conductivity is a mean over directions, for the perfect lattice as it is at 0 K, whether or not that survives to this temperature.", "The force constants were fitted to the forces in 96 randomly displaced supercells, without the long-range forces of Born charges, which need a gap.", "In r²SCAN the crystal has no gap, or one of under 0.1 eV. Heat that electrons carry, which is most of a good metal's, is left out, and so is their scattering of phonons. In our test, InAs, InSb and black phosphorus, whose calculated gaps are under 0.1 eV, came within 13% of their measured conductivities. Cu, TiC and θ-TaN came within 15% of the lattice's part in published calculations that have that scattering, but W was 4 times as high. Al was about 2 to 3.5 times as high as published even without it.", "The strongest bonds set the cubic forces' share, which says little of a loosely held atom.", "The carriers' medians are weighted by the heat that each mode carries, and that of the free path needn't be the product of the other two. These medians follow whichever modes still carry the heat, so more scattering can raise them.", "Branches are counted from the lowest at each wavevector.", "The phonons' mesh has 5,733 wavevectors, and a listed mode's share of the heat is that of all its equivalent wavevectors together. The modes nearest Γ also stand for the longer waves that the mesh misses, so their shares, and those of the lowest frequencies, depend on the mesh.", "The grains' walls are taken to scatter every phonon.", "The heat capacity and the diffusivity too are the vibrations' alone.", "The supercells' electrons are smeared by 0.2 eV, which weakens any anomaly that comes from the Fermi surface.", "Wavevectors q are in the reciprocal axes of the conventional cell.", "The remaining notes are on the crystal's structure and ground state.", "A real form can lie above another if it is made at high pressure or temperature. DFT can also misrank two forms, as r²SCAN puts rutile above anatase, and hcp Co above bcc."], "caution": "The crystal's structure or ground state is in some doubt; see the notes after the results.", "structure": {"cell": {"a": 2.952, "c": 4.813}, "sites": [["Ti", "2d", "1/3", "2/3", 0.2688], ["O", "1a", 0, 0, 0]], "relaxed_in": "r²SCAN", "starting_structure": "a calculated one from the Materials Project"}, "values": {"conductivity_W_per_m_K": 42, "conductivity_by_axis_W_per_m_K": {"a": 49, "b": 49, "c": 27}, "isotopically_pure_conductivity_W_per_m_K": 47, "conductivity_in_100_nm_grains_W_per_m_K": 27, "lattice_thermal_diffusivity_mm2_per_s": 15, "isochoric_heat_capacity_MJ_per_m3_K": 2.82, "heat_carriers": {"median_free_path_nm": 47, "median_speed_km_per_s": 4.1, "median_lifetime_ps": 10, "percent_of_heat_capacity_that_carries_half_the_heat": 4.9}, "frequency_below_which_heat_is_carried_cm-1": {"50%": 159, "90%": 293}, "percent_of_heat_by_frequency_cm-1": {"0 to 50": 7, "50 to 100": 16, "100 to 150": 22, "150 to 200": 22, "200 to 250": 13, "250 to 300": 12, "300 to 350": 7, "over 350": 1}, "percent_of_heat_by_branch": {"1": 29, "2": 22, "3": 22, "4": 8, "5": 11, "6": 7, "7 to 9": 1}, "modes_that_carry_the_most_heat": [{"branch": 3, "at": "q = (0, 0, 1/13)", "equivalent_wavevectors": 2, "frequency_cm-1": 45, "speed_km_per_s": 8.5, "lifetime_ps": 150, "percent_of_heat": 2.0}, {"branch": 3, "at": "q = (1/21, 0, 1/13)", "equivalent_wavevectors": 6, "frequency_cm-1": 64, "speed_km_per_s": 7.8, "lifetime_ps": 52, "percent_of_heat": 1.6}, {"branch": 3, "at": "q = (1/21, 0, 0)", "equivalent_wavevectors": 6, "frequency_cm-1": 53, "speed_km_per_s": 8.6, "lifetime_ps": 24, "percent_of_heat": 1.1}, {"branch": 1, "at": "q = (1/21, 0, 0)", "equivalent_wavevectors": 6, "frequency_cm-1": 29, "speed_km_per_s": 5.0, "lifetime_ps": 67, "percent_of_heat": 1.0}, {"branch": 2, "at": "q = (0, 1/21, 1/13)", "equivalent_wavevectors": 6, "frequency_cm-1": 39, "speed_km_per_s": 5.0, "lifetime_ps": 70, "percent_of_heat": 0.9}, {"branch": 3, "at": "q = (1/21, 1/21, 0)", "equivalent_wavevectors": 6, "frequency_cm-1": 89, "speed_km_per_s": 8.0, "lifetime_ps": 26, "percent_of_heat": 0.7}, {"branch": 2, "at": "q = (1/21, 0, 0)", "equivalent_wavevectors": 6, "frequency_cm-1": 32, "speed_km_per_s": 5.3, "lifetime_ps": 43, "percent_of_heat": 0.7}, {"branch": 3, "at": "q = (0, 1/21, 1/13)", "equivalent_wavevectors": 6, "frequency_cm-1": 73, "speed_km_per_s": 8.7, "lifetime_ps": 19, "percent_of_heat": 0.7}], "heat_capacity_weighted_anharmonic_linewidth_percent_of_frequency": 0.5, "cubic_forces_at_classical_thermal_displacements_percent_of_harmonic": 14, "four_phonon_percent_of_heat_carrying_phonons_scattering": 4, "tunnelling_percent_of_conductivity": 0}, "ground_state": {"method": "r²SCAN", "program": "dft", "energy_above_hull_meV_per_atom": 6, "magnetic_order": "none"}, "notes_on_the_results": {"notes": ["The conductivity would be 5% higher without four-phonon scattering, and 11% lower in the relaxation-time approximation.", "Our own correction for the longest sound waves, which phono3py's mesh samples poorly, gives 4% of the conductivity.", "A separate calculation of its harmonic spectrum, by frozen waves, found no imaginary mode at its own wavevectors.", "The remaining notes are on the crystal's structure and ground state.", "The crystal lies 6 meV per atom above another structure of this formula, one built by analogy with a form of Ti₆O₂N, in space group Pnnm."]}, "run_times": {"this_property": ["Drawing of randomly displaced supercells: 1 s on 4 vCPUs (AMD EPYC).", "r²SCAN single point, 98 runs: from 8 s (18 atoms, 100 k-points) to 82 s (30 atoms, 120 k-points) on 16 vCPUs, summing to 38 min.", "r²SCAN single point, 2 runs (18 atoms, 75 k-points): 43 to 45 s each on 4 vCPUs (Intel Xeon).", "phono3py and FourPhonon, phonon Boltzmann transport with three-phonon scattering and randomly sampled four-phonon processes, after a fit of force constants to given forces (3 atoms, 5,733 three-phonon q-points): 6.4 min on 16 vCPUs (AMD EPYC).", "Together these used 12 vCPU-hours."]}}